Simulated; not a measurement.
{"subject": "A step of wet etching: the Si–O bond of Si(OH)₃–OC(O)CH₃, attacked in water by water, with 3 further water molecules", "context": "The cluster is a free molecule that stands for one site of deposited SiO₂, with no lattice to hold it. The etchant is met in rinses and every aqueous bath. Clusters and etchants are crossed systematically, so this needn't be a workable etch, and one step's rate isn't a film's etch rate.", "cluster_smiles": "CC(=O)[O:2][Si:1](O)(O)O", "etchant_smiles": "[OH2:3]", "numbered_atoms": "1 is the centre, 2 leaves it, and 3 or an atom like it attacks. Protons on N, O, S and halogens are free to move, so the names are of the starting forms.", "total_charge": 0, "method": {"search": "A learned potential (OrbMol-v2), with a correction for the solvent that we fitted to DFT, searched at random for the complexes, intermediates and saddles, with protons passing directly or by way of the other molecules. It kept only paths on which the named etchant breaks the named bond, though a water may bind the centre too, and which leave the cluster's other bonds whole. So an attack by another of the molecules, on another bond or on a capping group may be faster. Most of that search ran on a quicker network that we taught to copy the potential, which then refined the lowest. All structures are closed shells, so no path by way of radicals, or of the solid's own electrons and holes, was searched.", "structures_and_vibrations": "B3LYP-D4 in PySCF, in a C-PCM continuum of water with SMD's radii (but at least 2 Å for metals), then converged the lowest candidates, followed each saddle downhill to both its ends by relaxations in short steps, and gave the vibrations, by differences of its forces. Its basis is def2-SVP on H to F, and def2-TZVP on heavier atoms without the main groups' f functions, with diffuse functions on N, chalcogens and halogens. Every structure, vibration and energy here is from DFT or beyond. ", "energies": "Final energies are single points by PySCF, in the def2-TZVPD basis with density fitting, in SMD's continuum of water at 25 °C, with SMD18's radii for Br and I and at least 2 Å for each metal. Elements past Kr have def2's scalar-relativistic core potentials, and there is no other relativity, no spin–orbit coupling and no counterpoise correction. The second continuum is C-PCM, with 1.2 times the van der Waals radii (1.32 Å for H, and at least 2.4 Å for metals) and no surface tensions. The values in a vacuum are on the same structures. There most ions with two or more negative charges don't bind their last electrons, which only the basis holds in. CCSD(T) is a composite estimate of its basis limit in a vacuum, with ωB97M-V's solvation energy added: Hartree–Fock in quadruple zeta, MP2's correlation extrapolated from triple and quadruple zeta (both by PySCF), and Psi4's DLPNO-CCSD(T) less its local MP2 in triple zeta, with its normal cut-offs, but for a tight one on pairs and looser ones on triples. The bases are jun-cc-pV(n+d)Z for H, B to F and Al to Cl, cc-pwCVnZ for the d block, and aug-cc-pwCVnZ less its highest diffuse shell for the heavier p block, with core potentials from Cu on. The d block's outer cores and the heavier p block's d shells are correlated, and other cores are frozen. On 14 small reactions of ours, the local approximation was 0.014 eV (0.6% of their mean size) from canonical CCSD(T) on average, and at most 0.04 eV (3%), and bound every complex a little too weakly.", "charges_and_bond_orders": "Charges, Wiberg's bond orders (both in intrinsic atomic orbitals) and frontier levels are ωB97M-V's in SMD. Atoms are numbered by their lines in that point's own structure, and angles are in degrees.", "free_energies": "A free energy adds to each method's energy the zero-point and thermal terms of a rigid rotor and harmonic oscillator, with Grimme's free-rotor entropy for soft modes, at 1 mol/L. Each state is the lowest arrangement that was found for it, with no symmetry number or entropy of conformers, so values are for one bond. Changes of conformer and of hydrogen bonds, the moves of protons away from an intermediate's centre or within the reactants' and products' complexes, and a metal's uptake of water are all taken to be fast.", "barriers_and_rates": "The barrier is the largest rise in free energy along the path, from the separate reactants, their complex, or any intermediate that is reached before that rise's top. B3LYP-D4, with estimated thermal terms, judges which minima off the path are so reached. But where such a minimum seemed deep enough to raise the barrier, and its way in lay within about 30 kJ/mol of that top, ωB97M-V at 25 °C settles it for all methods. Every method's barrier is along the path that is lowest by ωB97M-V, which needn't be its own lowest. Rates are Eyring's, with no tunnelling or recrossing. The continuum is that of pure water at 25 °C at every temperature, which is a rough stand-in for a hot or concentrated bath, and its own entropy is counted in the energy. Bringing molecules together costs a gas's entropy here, so a barrier from the separate reactants probably grows too fast with temperature, by roughly 15 kJ/mol in 100 K, and these rates give no reliable activation energy."}, "known_errors": "These calculations missed their check against measurements, in every method. On 31 measured rates of molecules in water, ωB97M-V's barriers are 13 kJ/mol (17%) off on average, which is over a hundredfold in rate. It orders 49 of 53 clearly different pairs of molecules' rates rightly, but its differences are about as far off as the measured ones are large. Against 19 etch rates of Si, Ge and their compounds, each taken as one site's barrier, it's 27 kJ/mol (30%) off, and orders only 16 of 21 clear pairs rightly, so it doesn't predict selectivities. Its 22 activation energies are 30 kJ/mol (51%) too low on average. No molecule tested an oxidation, fluoride's attack on Si, or any bond of Si or Ge but Si–O, and nothing tested HfO₂, ZrO₂, a low-k film or any III–V compound but AlN. For Si–O bonds, ωB97M-V's barriers are 13 kJ/mol (19%) too high on average for four methylsiloxanes with H₃O⁺ and OH⁻, but 30 (30%) too low against six etch rates of silica. In our own tests, three new searches in place of the one, with an earlier and less thorough way of following them up, moved 102 barriers by 4 kJ/mol (6%) on average, 13 of them by over 10, and by at most 26. Converging and vibrating the structures again in a triple-zeta basis on every atom moved 21 smaller cases' barriers by 1.2 kJ/mol (1.4%) on average, and by at most 4. The forces leave out the grid's response. Adding it, on a finer grid, moved 34 structures' free energies by 0.3 kJ/mol on average (0.4% of a typical barrier), and by at most 3.", "separate_reactants": {"about": "The zero of every level is the cluster alone at 1 mol/L, and the etchant together with its waters at 13.8 mol/L, which is pure water's 55.3 shared among such clusters, each in the continuum.", "cluster": {"centre": "Si5", "centre's_charge": 1.97, "centre's_neighbours": [{"atoms": "Si5–O4", "group": "O(C), which leaves", "length_ang": 1.675, "bond_order": 0.62, "charge": -0.71, "hydrogen_bonds_accepted": 0}, {"atoms": "Si5–O6", "group": "OH", "length_ang": 1.623, "bond_order": 0.77, "charge": -0.91, "hydrogen_bonds_accepted": 0, "angle_from_the_leaving_atom": 105}, {"atoms": "Si5–O7", "group": "OH", "length_ang": 1.622, "bond_order": 0.77, "charge": -0.91, "hydrogen_bonds_accepted": 0, "angle_from_the_leaving_atom": 107}, {"atoms": "Si5–O8", "group": "OH", "length_ang": 1.627, "bond_order": 0.77, "charge": -0.91, "hydrogen_bonds_accepted": 0, "angle_from_the_leaving_atom": 111}], "highest_filled_eV": -10.875, "lowest_empty_eV": 0.649}, "etchant_with_its_waters": {"molecules": "4 H₂O", "highest_filled_eV": -11.552}}, "mechanism": "associative: the centre takes a new group, and the bond breaks afterwards", "lowest_path_found": [{"point": "the reactants' complex", "molecules": "SiC₂H₆O₅ + 4 H₂O", "free_energy_at_25_C_kJ_per_mol": {"ωB97M-V": 8.7, "PBE0-D3(BJ)": 3.3, "r²SCAN-D4": 1.8, "LC-ωPBE-D3(BJ)": 10.4, "ωB97M-V in C-PCM": 7.1}, "energy_without_thermal_terms_by_ωB97M-V_kJ_per_mol": -42.5, "centre": "Si5", "centre's_charge": 1.94, "centre's_neighbours": [{"atoms": "Si5–O4", "group": "O(C), which leaves", "length_ang": 1.696, "bond_order": 0.59, "charge": -0.69, "hydrogen_bonds_accepted": 0}, {"atoms": "Si5–O6", "group": "OH", "length_ang": 1.621, "bond_order": 0.79, "charge": -0.93, "hydrogen_bonds_accepted": 0, "angle_from_the_leaving_atom": 110}, {"atoms": "Si5–O7", "group": "OH", "length_ang": 1.626, "bond_order": 0.76, "charge": -0.91, "hydrogen_bonds_accepted": 1, "angle_from_the_leaving_atom": 107}, {"atoms": "Si5–O8", "group": "OH", "length_ang": 1.611, "bond_order": 0.81, "charge": -0.94, "hydrogen_bonds_accepted": 0, "angle_from_the_leaving_atom": 105}]}, {"point": "saddle 1", "what": "Between the two ends of its descents, Si5–O10 forms.", "unstable_mode_per_cm": "127i", "that_mode_mostly_changes": ["Si5–O10"], "free_energy_at_25_C_kJ_per_mol": {"ωB97M-V": 38.1, "PBE0-D3(BJ)": 37.8, "r²SCAN-D4": 33.1, "LC-ωPBE-D3(BJ)": 41.6, "ωB97M-V in C-PCM": 39.4}, "energy_without_thermal_terms_by_ωB97M-V_kJ_per_mol": -21.5, "centre": "Si5", "centre's_charge": 1.9, "centre's_neighbours": [{"atoms": "Si5–O4", "group": "O(C), which leaves", "length_ang": 1.747, "bond_order": 0.54, "charge": -0.67, "hydrogen_bonds_accepted": 0}, {"atoms": "Si5–O6", "group": "OH", "length_ang": 1.625, "bond_order": 0.79, "charge": -0.93, "hydrogen_bonds_accepted": 0, "angle_from_the_leaving_atom": 95}, {"atoms": "Si5–O7", "group": "OH", "length_ang": 1.645, "bond_order": 0.74, "charge": -0.91, "hydrogen_bonds_accepted": 0, "angle_from_the_leaving_atom": 94}, {"atoms": "Si5–O8", "group": "OH", "length_ang": 1.651, "bond_order": 0.71, "charge": -0.9, "hydrogen_bonds_accepted": 1, "angle_from_the_leaving_atom": 100}, {"atoms": "Si5–O10", "group": "OH₂", "length_ang": 2.241, "bond_order": 0.23, "charge": -0.73, "hydrogen_bonds_accepted": 0, "angle_from_the_leaving_atom": 177}]}, {"point": "intermediate 1", "what": "an adduct", "molecules": "SiC₂H₈O₆ + 3 H₂O", "free_energy_at_25_C_kJ_per_mol": {"ωB97M-V": 28.5, "PBE0-D3(BJ)": 24.8, "r²SCAN-D4": 20.6, "LC-ωPBE-D3(BJ)": 26.6, "ωB97M-V in C-PCM": 30.6}, "energy_without_thermal_terms_by_ωB97M-V_kJ_per_mol": -30.8, "centre": "Si5", "centre's_charge": 1.88, "centre's_neighbours": [{"atoms": "Si5–O4", "group": "O(C), which leaves", "length_ang": 1.849, "bond_order": 0.47, "charge": -0.66, "hydrogen_bonds_accepted": 0}, {"atoms": "Si5–O6", "group": "OH", "length_ang": 1.66, "bond_order": 0.72, "charge": -0.92, "hydrogen_bonds_accepted": 0, "angle_from_the_leaving_atom": 90}, {"atoms": "Si5–O7", "group": "OH", "length_ang": 1.661, "bond_order": 0.72, "charge": -0.92, "hydrogen_bonds_accepted": 0, "angle_from_the_leaving_atom": 91}, {"atoms": "Si5–O8", "group": "OH", "length_ang": 1.662, "bond_order": 0.71, "charge": -0.91, "hydrogen_bonds_accepted": 1, "angle_from_the_leaving_atom": 95}, {"atoms": "Si5–O11", "group": "OH₂", "length_ang": 1.842, "bond_order": 0.43, "charge": -0.72, "hydrogen_bonds_accepted": 0, "angle_from_the_leaving_atom": 175}]}, {"point": "held point 1", "what": "No clearly lower saddle was found for this part, in which Si5–O4 breaks, while H24 moves from O11 to O9. So B3LYP-D4 held that bond at a series of lengths, and relaxed each structure from its neighbour, starting from an arrangement that the learned potential had searched for. This is that scan's highest point.", "scan's_lengths_ang": [1.85, 1.89, 2.03, 2.2, 2.37, 2.53, 2.7], "scan's_B3LYP-D4_energies_above_a_minimum_with_the_bond_whole_kJ_per_mol": [1.6, 1.8, 7.4, 14.9, 18.8, 19.3, 11.5], "free_energy_at_25_C_kJ_per_mol": {"ωB97M-V": 46.6, "PBE0-D3(BJ)": 36.7, "r²SCAN-D4": 30.4, "LC-ωPBE-D3(BJ)": 43.5, "ωB97M-V in C-PCM": 53.6}, "energy_without_thermal_terms_by_ωB97M-V_kJ_per_mol": 2.8, "centre": "Si5", "centre's_charge": 1.93, "centre's_neighbours": [{"atoms": "Si5–O4", "group": "O(C), which leaves", "length_ang": 2.53, "bond_order": 0.14, "charge": -0.69, "hydrogen_bonds_accepted": 0}, {"atoms": "Si5–O6", "group": "OH", "length_ang": 1.637, "bond_order": 0.75, "charge": -0.91, "hydrogen_bonds_accepted": 0, "angle_from_the_leaving_atom": 78}, {"atoms": "Si5–O7", "group": "OH", "length_ang": 1.623, "bond_order": 0.78, "charge": -0.92, "hydrogen_bonds_accepted": 1, "angle_from_the_leaving_atom": 84}, {"atoms": "Si5–O8", "group": "OH", "length_ang": 1.64, "bond_order": 0.75, "charge": -0.92, "hydrogen_bonds_accepted": 0, "angle_from_the_leaving_atom": 78}, {"atoms": "Si5–O11", "group": "OH₂", "length_ang": 1.705, "bond_order": 0.57, "charge": -0.75, "hydrogen_bonds_accepted": 0, "angle_from_the_leaving_atom": 176}]}, {"point": "the products' complex", "molecules": "SiH₄O₄ + C₂H₄O₂ + 3 H₂O", "free_energy_at_25_C_kJ_per_mol": {"ωB97M-V": -7.3, "PBE0-D3(BJ)": -14.8, "r²SCAN-D4": -16.7, "LC-ωPBE-D3(BJ)": -7.1, "ωB97M-V in C-PCM": -5.2}, "energy_without_thermal_terms_by_ωB97M-V_kJ_per_mol": -62.7, "centre": "Si5", "centre's_charge": 1.95, "centre's_neighbours": [{"atoms": "Si5–O4", "group": "OH(C), which leaves", "length_ang": 3.771, "bond_order": 0, "charge": -0.54, "hydrogen_bonds_accepted": 0}, {"atoms": "Si5–O6", "group": "OH", "length_ang": 1.637, "bond_order": 0.75, "charge": -0.92, "hydrogen_bonds_accepted": 0}, {"atoms": "Si5–O7", "group": "OH", "length_ang": 1.649, "bond_order": 0.71, "charge": -0.91, "hydrogen_bonds_accepted": 1}, {"atoms": "Si5–O8", "group": "OH", "length_ang": 1.623, "bond_order": 0.78, "charge": -0.94, "hydrogen_bonds_accepted": 0}, {"atoms": "Si5–O11", "group": "OH", "length_ang": 1.637, "bond_order": 0.75, "charge": -0.94, "hydrogen_bonds_accepted": 0}]}], "barrier": {"at_25_C_kJ_per_mol": {"ωB97M-V": 46.6, "PBE0-D3(BJ)": 37.8, "r²SCAN-D4": 33.1, "LC-ωPBE-D3(BJ)": 43.5, "ωB97M-V in C-PCM": 53.6}, "range_over_the_methods_kJ_per_mol": 20.5, "that_range_as_percent_of_ωB97M-V's_barrier": 44, "by_ωB97M-V_it_runs": "from the separate reactants to held point 1", "its_parts_by_ωB97M-V_kJ_per_mol": {"energy_in_a_vacuum": 22.6, "the_continuum": -19.8, "zero_point_energy": 0.5, "thermal_enthalpy": -1.7, "minus_T_times_entropy": 45.0}, "the_same_rise_by_the_structures'_B3LYP-D4_kJ_per_mol": 34.0}, "rates": [{"celsius": 25, "barrier_by_ωB97M-V_kJ_per_mol": 46.6, "log10_of_the_rate_per_second_in_pure_water": {"ωB97M-V": 4.6, "PBE0-D3(BJ)": 6.2, "r²SCAN-D4": 7.0, "LC-ωPBE-D3(BJ)": 5.2, "ωB97M-V in C-PCM": 3.4}}, {"celsius": 80, "barrier_by_ωB97M-V_kJ_per_mol": 56.0, "log10_of_the_rate_per_second_in_pure_water": {"ωB97M-V": 4.6, "PBE0-D3(BJ)": 5.8, "r²SCAN-D4": 6.5, "LC-ωPBE-D3(BJ)": 5.0, "ωB97M-V in C-PCM": 3.5}}, {"celsius": 160, "barrier_by_ωB97M-V_kJ_per_mol": 70.0, "log10_of_the_rate_per_second_in_pure_water": {"ωB97M-V": 4.5, "PBE0-D3(BJ)": 5.5, "r²SCAN-D4": 6.1, "LC-ωPBE-D3(BJ)": 4.9, "ωB97M-V in C-PCM": 3.7}}], "net_reaction": {"about": "That bond's reaction with the neutral reagent, between separate molecules in the continuum with no explicit water, each at 1 mol/L but for water, which is pure. Against eight measured equilibria, ωB97M-V's net reactions are 28 kJ/mol (109%) too favourable for the four in which HF replaces a borate's OH, and 6 (47%) off on average for the rest.", "smiles": "CC(=O)O[Si](O)(O)O + O >> CC(=O)O + O[Si](O)(O)O", "free_energy_at_25_C_kJ_per_mol": {"ωB97M-V": -23.3, "PBE0-D3(BJ)": -24.9, "r²SCAN-D4": -24.7, "LC-ωPBE-D3(BJ)": -24.1, "CCSD(T)": -22.6, "ωB97M-V in C-PCM": -23.3}, "energy_without_thermal_terms_by_ωB97M-V_kJ_per_mol": -10.1}, "other_saddles_or_held_points": {"about": "These are the structures' own B3LYP-D4 energies, with no thermal terms, above the reactants' complex. None is on the paths above.", "list": [{"between": ["intermediate 1", "an adduct"], "is_a_saddle": true, "energy_kJ_per_mol": 31.0, "changing_bonds_ang": ["O–H 1.19", "O–H 1.23"]}, {"between": ["the products' complex", "an adduct"], "is_a_saddle": true, "energy_kJ_per_mol": 32.2, "changing_bonds_ang": ["O–Si 2.24"]}]}, "starts_in_the_search": 9984, "doubts": ["Some of these results are doubtful; see the notes after them."], "series": ["Si(OH)₃ bound to a precursor's leftover group, in which what changes is the group that leaves", "Si(OH)₃–OC(O)CH₃ with each etchant"], "structures_ang": {"the separate cluster": ["C -2.534 -0.307 -0.201", "C -1.200 0.358 -0.082", "O -1.012 1.557 0.022", "O -0.172 -0.512 -0.095", "Si 1.450 -0.107 0.027", "O 1.809 0.582 -1.398", "O 2.284 -1.489 0.184", "O 1.727 0.811 1.341", "H -3.338 0.437 -0.191", "H -2.565 -0.892 -1.133", "H -2.659 -1.015 0.633", "H 2.705 0.912 -1.568", "H 2.269 -1.978 1.021", "H 1.236 1.642 1.439"], "the reactants' complex": ["C -0.747 0.353 3.357", "C 0.078 0.192 2.118", "O 1.116 0.803 1.897", "O -0.427 -0.693 1.259", "Si 0.086 -1.077 -0.311", "O 1.561 -1.748 -0.278", "O -0.003 0.287 -1.193", "O -0.949 -2.204 -0.816", "O 3.355 0.194 0.354", "O -2.457 1.106 -2.161", "O -3.375 -1.392 -1.531", "O 2.209 1.638 -1.704", "H -1.757 0.689 3.075", "H -0.285 1.073 4.041", "H -0.856 -0.627 3.848", "H 2.333 -1.168 -0.066", "H 0.822 0.814 -1.419", "H -1.878 -1.946 -1.086", "H 2.760 0.517 1.063", "H 4.236 0.110 0.748", "H -1.550 0.924 -1.823", "H -2.801 1.814 -1.595", "H -3.698 -1.829 -2.335", "H -3.162 -0.464 -1.805", "H 2.573 1.430 -2.579", "H 2.816 1.206 -1.060"], "saddle 1": ["C 0.270 4.383 -0.658", "C 0.649 3.026 -0.143", "O 1.308 2.856 0.887", "O 0.213 2.030 -0.883", "Si 0.477 0.307 -0.765", "O -1.076 -0.081 -1.046", "O 1.566 0.282 -1.998", "O 1.046 0.203 0.781", "O -0.484 -3.147 1.239", "O 0.913 -1.890 -0.707", "O -2.272 -2.485 -0.757", "O -0.367 -0.985 2.837", "H -0.827 4.445 -0.743", "H 0.683 4.513 -1.670", "H 0.643 5.172 0.006", "H -1.423 -1.007 -0.986", "H 2.023 -0.555 -2.166", "H 1.281 1.104 1.113", "H -0.503 -2.448 1.945", "H -0.206 -3.972 1.664", "H 0.486 -2.390 0.040", "H 0.626 -2.361 -1.507", "H -2.188 -3.096 -1.505", "H -1.730 -2.884 -0.039", "H -1.217 -0.529 2.934", "H 0.110 -0.491 2.128"], "intermediate 1": ["C -1.312 -3.219 2.371", "C -0.564 -2.338 1.409", "O 0.554 -2.644 0.964", "O -1.182 -1.237 1.088", "Si -0.746 0.182 -0.015", "O -0.910 1.234 1.259", "O -2.022 -0.182 -1.014", "O 0.762 -0.401 -0.400", "O 1.425 3.295 -0.348", "O -0.018 1.219 -3.621", "O -0.467 1.666 -1.070", "O 3.023 1.123 -0.084", "H -2.283 -3.493 1.931", "H -1.519 -2.655 3.293", "H -0.738 -4.124 2.605", "H -1.065 0.806 2.113", "H -2.480 -1.004 -0.791", "H 0.928 -1.289 0.007", "H 2.116 2.608 -0.160", "H 1.247 3.726 0.502", "H -0.833 1.017 -4.109", "H 0.536 0.429 -3.734", "H 0.238 2.330 -0.765", "H -0.313 1.489 -2.049", "H 2.243 0.523 -0.178", "H 3.380 0.939 0.798"], "held point 1": ["C -0.437 -4.010 2.104", "C -0.538 -2.697 1.357", "O -1.534 -2.499 0.593", "O 0.393 -1.849 1.505", "Si 0.401 0.353 0.262", "O 0.495 0.855 1.817", "O -1.031 -0.164 -0.302", "O 1.739 -0.374 -0.347", "O -0.217 2.335 -2.803", "O -2.172 0.533 -2.695", "O 0.501 1.880 -0.491", "O 1.974 3.764 0.366", "H -0.101 -3.837 3.137", "H 0.326 -4.633 1.609", "H -1.392 -4.552 2.102", "H 0.519 0.128 2.459", "H -1.308 -1.105 0.001", "H 1.869 -1.276 -0.014", "H 0.451 2.058 -3.451", "H -0.988 1.707 -2.914", "H -1.854 0.244 -1.805", "H -3.054 0.906 -2.546", "H 1.107 2.628 -0.123", "H 0.217 2.077 -1.515", "H 2.906 3.497 0.429", "H 1.729 4.032 1.267"], "the products' complex": ["C 2.058 1.222 -3.031", "C 1.468 0.601 -1.803", "O 1.262 1.226 -0.756", "O 1.181 -0.677 -1.930", "Si 0.560 -1.464 1.705", "O 1.411 -2.747 2.260", "O 0.011 -1.751 0.176", "O -0.655 -1.308 2.770", "O -1.907 1.055 2.702", "O -1.461 1.558 0.029", "O 1.525 -0.144 1.637", "O -2.451 -0.973 -0.356", "H 1.340 1.133 -3.861", "H 2.299 2.276 -2.853", "H 2.964 0.668 -3.321", "H 2.201 -3.023 1.771", "H -0.953 -1.549 -0.027", "H -1.155 -0.445 2.782", "H 0.759 -1.064 -1.097", "H -2.866 0.973 2.824", "H -1.786 2.372 -0.386", "H -0.516 1.492 -0.222", "H -1.790 1.319 1.758", "H 1.443 0.413 0.830", "H -2.714 -1.151 -1.272", "H -2.228 -0.012 -0.327"]}, "notes_on_the_results": {"doubts": ["The highest point of the climb is held point 1, and no saddle, so the barrier is only a rough one."]}, "run_times": ["search by a learned potential (OrbMol-v2) plus a model of solvation (26 atoms): 950 s on 32 vCPUs (AMD EPYC).", "convergence of saddles, with the descents to their ends, by B3LYP-D4 in C-PCM water, in PySCF, 4 runs (26 atoms): 530 to 1,147 s each on 8 vCPUs (AMD EPYC, Intel Xeon).", "relaxation of the lowest candidates by B3LYP-D4 in C-PCM water, in PySCF, 5 runs (26 atoms): 62 to 396 s each on 8 vCPUs (AMD EPYC, Intel Xeon).", "vibrations by B3LYP-D4 in C-PCM water, in PySCF, 9 runs (14 to 26 atoms): 160 to 1,262 s each on 16 vCPUs (AMD EPYC, Intel Xeon).", "def2-TZVPD single points in PySCF, in four functionals in SMD water, and in ωB97M-V also in C-PCM and a vacuum, 13 runs (3 to 26 atoms): 18 to 1,026 s each on 4 vCPUs (AMD EPYC, Intel Xeon).", "search by a learned potential (OrbMol-v2) plus a model of solvation, 4 runs (12 to 26 atoms): 91 to 872 s each on 16 vCPUs (AMD EPYC).", "relaxed scan of a bond by B3LYP-D4 in C-PCM water, in PySCF (26 atoms): 924 s on 8 vCPUs (Intel Xeon).", "relaxation of the lowest candidates by B3LYP-D4 in C-PCM water, in PySCF, 5 runs (3 to 14 atoms): 17 to 159 s each on 4 vCPUs (AMD EPYC).", "vibrations by B3LYP-D4 in C-PCM water, in PySCF, 4 runs (3 to 12 atoms): 7 to 235 s each on 4 vCPUs (AMD EPYC, Intel Xeon).", "search by a learned potential (OrbMol-v2) plus a model of solvation, 3 runs (3 to 9 atoms): 10 to 208 s each on 4 vCPUs (AMD EPYC)."]}